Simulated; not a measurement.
{"formula": "Ni3Fe2Sb(PO4)6", "space_group": "R3", "property": "band gap", "method": {"name": "HSE06, without phonons or spin–orbit coupling", "program": "dft", "known_error": "In our tests HSE06 and r²SCAN disagreed on which magnets are half-metals, as on Co₂MnSi and Co₂FeSi, and we have no test of one spin's gap against measurement."}, "notes": ["HSE06 exaggerates a metal's splitting of the spins, and can make a half-metal of one that really has no such gap, or no moments.", "The calculation keeps the crystal's symmetry, so it could miss a gap that needs orbitals or charges to order, or atoms to pair.", "The remaining notes are on the crystal's structure and ground state.", "r²SCAN+U can choose the wrong magnetic order, or give one to a crystal that really has none."], "caution": "The crystal's structure or ground state is in some doubt; see the notes after the results.", "structure": {"cell": {"a": 8.589, "c": 20.149}, "sites": [["Ni", "3a", 0, 0, 0], ["Ni", "3a", 0, 0, 0.2119], ["Ni", "3a", 0, 0, 0.4966], ["Fe", "3a", 0, 0, 0.3548], ["Fe", "3a", 0, 0, 0.864], ["Sb", "3a", 0, 0, 0.7118], ["P", "9b", 0.0049, 0.7069, 0.1043], ["P", "9b", 0.0385, 0.367, 0.2695], ["O", "9b", -0.0024, 0.8265, 0.4267], ["O", "9b", 0.01, 0.1793, 0.2858], ["O", "9b", 0.0022, 0.7965, 0.1671], ["O", "9b", 0.0126, 0.2042, 0.6676], ["O", "9b", 0.0087, 0.8356, 0.7804], ["O", "9b", 0.1315, 0.6714, 0.7078], ["O", "9b", 0.1488, 0.4583, 0.2102], ["O", "9b", 0.1655, 0.4829, 0.5931]], "relaxed_in": "r²SCAN+U (U = 2.4 eV on Ni and 2.5 eV on Fe)", "starting_structure": "a calculated one from the Alexandria database"}, "values": {"band_gap_eV": 0.0, "gap_of_one_spin_eV": 2.79, "sizes_of_the_largest_moments_within_atomic_spheres_μB": {"Fe": 4.15, "Ni": 1.71}}, "ground_state": {"method": "r²SCAN+U", "program": "dft", "energy_above_hull_meV_per_atom": 108, "band_gap_eV": 0.0, "band_gap_with_spin_orbit_eV": 0.0, "magnetic_order": "ferrimagnetic", "kind_of_order_is_decided_in_this_method": false}, "notes_on_the_results": {"notes": ["It is a half-metal in HSE06: the minority spin has a gap of 2.79 eV, with the Fermi level about 0.5 eV above the gap's lower edge.", "In r²SCAN+U it is a half-metal too.", "The remaining notes are on the crystal's structure and ground state.", "The magnetic order is undecided, since the lowest states are too close to rank with confidence.", "The ground state's Fermi level lies about 0.1 eV below a gap of about 1.1 eV, with 1 hole between them for every 36 atoms.", "The crystal comes out as a metal with its U, which suits insulators: a U favours moments, and an order of charges or orbitals that would open a gap can be missed."]}, "run_times": {"this_property": ["HSE06 single point with band energies, 2 runs (36 atoms, 50 k-points, bands at 4 k-points, spin-polarised): 2.9 to 6.7 min each on 32 vCPUs (Intel Xeon).", "PBEsol+U single point, 2 runs (36 atoms, 9 k-points, spin-polarised): 23 to 30 s each on 4 vCPUs (Intel Xeon).", "PBEsol+U search for the lowest filling of the orbitals (36 atoms, 9 k-points, spin-polarised, light settings): 63 s on 4 vCPUs (Intel Xeon).", "Together these used 5.2 vCPU-hours."]}}